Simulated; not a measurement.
{"formula": "C21H34O4SSi", "space_group": "P1", "property": "band gap", "method": {"name": "HSE06, without phonons or spin–orbit coupling, but for the values that name the coupling", "program": "dft", "known_error": "In our tests on crystals of molecules or rare-gas atoms, HSE06's gap was 2 to 4.6 eV narrower than our G₀W₀'s and 3.8 narrower than one measured band gap, though 0.3 above one edge of absorption."}, "notes": ["HSE06's band edges were sought on its k-mesh, at points where the ground state's bands lie at or near their edges, and where its own levels pointed to a narrower gap. So a place that symmetry doesn't fix is usually taken from those bands, and is only rough.", "Coordinates of k are in the reciprocal axes of the conventional cell."], "values": {"band_gap_eV": 4.94, "gap_type": "indirect, but nearly direct", "valence_top_at": "zone-boundary point k = (0, 0.5, 0)", "conduction_bottom_at": "near k = (0.11, −0.27, 0.17)", "least_direct_gap_eV": 4.95, "least_direct_gap_at": "zone-boundary point k = (0, 0.5, 0)", "band_gap_with_spin_orbit_eV": 4.94}, "structure": {"cell": {"a": 6.208, "b": 7.621, "c": 11.983, "alpha": 88.48, "beta": 86.33, "gamma": 68.11}, "sites": [["H", "1a", 0, 0, 0], ["H", "1a", 0.0051, 0.0814, 0.8602], ["H", "1a", 0.0774, 0.1971, 0.9695], ["H", "1a", 0.1797, 0.4003, 0.2394], ["H", "1a", 0.1802, 1.0141, 0.5987], ["H", "1a", 0.191, 0.5068, 0.7293], ["H", "1a", 0.1773, 0.6225, 0.0386], ["H", "1a", 0.1982, 0.4589, 0.9329], ["H", "1a", 0.2369, 0.0775, 0.3132], ["H", "1a", 0.2193, 0.3925, 0.4889], ["H", "1a", 0.3646, 0.2397, 0.5961], ["H", "1a", 0.3818, 0.8373, 0.097], ["H", "1a", 0.3936, 0.6615, 0.3314], ["H", "1a", 0.4045, 0.0421, 0.7567], ["H", "1a", 0.4412, 0.0431, 0.067], ["H", "1a", 0.4514, 0.1649, 0.8706], ["H", "1a", 0.4894, 0.7538, 0.5532], ["H", "1a", 0.5242, 0.2703, 0.4744], ["H", "1a", 0.4988, 0.4702, 0.1448], ["H", "1a", 0.573, 0.4423, 0.6402], ["H", "1a", 0.5513, 0.1506, 0.2223], ["H", "1a", 0.6493, 0.8208, 0.0264], ["H", "1a", 0.661, 0.9432, 0.8308], ["H", "1a", 0.6655, 0.377, 0.8328], ["H", "1a", 0.7352, 0.483, 0.9462], ["H", "1a", 0.7491, 0.6064, 0.4033], ["H", "1a", 0.7913, 0.5481, 0.808], ["H", "1a", 0.7703, 0.9315, 0.5195], ["H", "1a", 0.8177, 0.5904, 0.1531], ["H", "1a", 0.8599, 0.7819, 0.6948], ["H", "1a", 0.8965, 0.0984, 0.6615], ["H", "1a", 0.9259, 0.616, 0.5868], ["H", "1a", 0.9461, 0.1686, 0.5233], ["H", "1a", 0.9855, 0.6896, 0.9302], ["Si", "1a", 0.3682, 0.6955, 0.8654], ["C", "1a", 0.0449, 0.3432, 0.2342], ["C", "1a", 0.076, 0.1646, 0.2765], ["C", "1a", 0.0932, 0.0585, 0.9385], ["C", "1a", 0.0935, 0.8083, 0.4299], ["C", "1a", 0.1652, 0.6073, 0.9492], ["C", "1a", 0.2182, 0.6141, 0.6727], ["C", "1a", 0.3199, 0.7035, 0.4156], ["C", "1a", 0.3505, 0.9301, 0.9217], ["C", "1a", 0.379, 0.3427, 0.5339], ["C", "1a", 0.4203, 0.5036, 0.5903], ["C", "1a", 0.4626, 0.9041, 0.0344], ["C", "1a", 0.4738, 0.0246, 0.8396], ["C", "1a", 0.4866, 0.6324, 0.5064], ["C", "1a", 0.6676, 0.5106, 0.8629], ["C", "1a", 0.66, 0.3842, 0.1814], ["C", "1a", 0.6871, 0.207, 0.225], ["C", "1a", 0.8388, 0.4516, 0.1858], ["C", "1a", 0.8958, 0.0988, 0.2709], ["C", "1a", 0.954, 0.8806, 0.5384], ["C", "1a", 0.9828, 0.72, 0.6239], ["C", "1a", 0.998, 0.0508, 0.5825], ["O", "1a", 0.0925, 0.7468, 0.2155], ["O", "1a", 0.282, 0.7418, 0.7357], ["O", "1a", 0.713, 0.526, 0.4595], ["O", "1a", 0.7171, 0.8465, 0.3282], ["S", "1a", 0.9433, 0.8611, 0.3055]], "relaxed_in": "r²SCAN+rVV10", "starting_structure": "a measured one from the Crystallography Open Database"}, "ground_state": {"method": "r²SCAN+rVV10", "program": "dft", "energy_above_hull_meV_per_atom": 177, "band_gap_eV": 3.94, "magnetic_order": "none"}, "notes_on_the_results": {"notes": ["At their nearest, the two edges' k-points lie 0.21 Å⁻¹ apart.", "Spin–orbit coupling doesn't change the gap in r²SCAN on this structure, and so is taken not to change HSE06's.", "The remaining notes are on the crystal's structure and ground state.", "Its volume ends 6% smaller than in the measured structure from which it began. The calculation leaves out thermal and zero-point expansion."]}, "run_times": {"this_property": ["HSE06 single point with band energies (61 atoms, 12 k-points, bands at 8 k-points): 57 s on 16 vCPUs (AMD EPYC).", "r²SCAN single point, 2 runs (61 atoms): 13 s (24 k-points) and 32 s (90 k-points) on 16 vCPUs (AMD EPYC).", "r²SCAN single point with band energies, 3 runs (61 atoms, 24 k-points): from 17 s (bands at 15 k-points) to 40 s (bands at 88 k-points) on 16 vCPUs (AMD EPYC), summing to 93 s.", "r²SCAN+SOC single point with band energies (61 atoms, 24 k-points, with a search for the band edges over many further k-points): 1.9 min on 16 vCPUs (AMD EPYC).", "Together these used 83 vCPU-minutes.", "Of these, the runs added for a study of the band edges with spin–orbit coupling (methods run: r²SCAN, r²SCAN+SOC) used 67 vCPU-minutes.", "A calculation may also rest on runs that weren't added for it."]}}